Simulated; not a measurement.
{"reaction": "GeH2(NMe3) → GeH2 + NMe3", "what": "Loss of NMe3 from dihydrido(trimethylamine)germanium as a neutral molecule, in the gas", "ligands": {"NMe3": "trimethylamine"}, "about": "Each species is calculated as one uncharged molecule in vacuum, in its lowest form found, whatever its form in a real solid, liquid or vapour. Molecules are chosen to fill series, and some have never been made.", "series": ["Loss of NMe3 from MH2(NMe3) as a neutral molecule, in the gas", "Loss of L from GeH2L as a neutral molecule, in the gas"], "method": {"program": "The DFT code, in Gaussian basis sets, with all electrons and scalar relativity (X2C).", "structures": "Shapes, conformers and spins were searched with the learned potential OrbMol-v2. The lowest few of each spin were then relaxed in PBE0-D3(BJ), which also gave the harmonic vibrations. That used x2c-TZVPPall on C and H, and the energies' basis on other atoms.", "energies": "Single points on those structures, each with a search for lower electronic states, in x2c-TZVPPall (quadruple zeta from K on) with added diffuse functions, and with no counterpoise correction. Open shells are unrestricted, and so is a singlet where that lowers it. Each species has the spin that is lowest in ωB97M-V, which is the main method. ωB97M(2) is a double hybrid.", "CCSD(T)": "On restricted Hartree–Fock orbitals, in x2c-TZVPPall, plus MP2's change on going to x2c-QZVPPall with added diffuse functions. Hf to Hg instead have cc-pwCVTZ-PP and cc-pwCVQZ-PP, with core potentials. The valence is correlated, with any shells just under it, and the rest is frozen. It isn't extrapolated to a complete basis.", "thermal_terms": "An ideal gas at 1 bar, of rigid rotors with PBE0-D3(BJ)'s unscaled harmonic vibrations. The entropy of modes under about 100 cm⁻¹ is damped by Grimme's formula. Only one conformer counts, so entropies and free energies of floppy molecules are rough. All the methods share these terms, and the spin–orbit shift.", "charges_and_bond_orders": "Intrinsic charges and spin populations come from the DFT code's own form of intrinsic atomic orbitals, and bond orders are Wiberg–Mayer indices in similar orbitals.", "spin_orbit_coupling": "Only degenerate radicals' first-order lowering is counted, from their PBE0 orbitals, or for a free atom from the DFT code's built-in PBE atom."}, "check_against_measurements": "This reaction counts as unchecked, as the check had too few cases like it. On 25 measured binding enthalpies of neutral ligands (mostly CO on transition metals, and amines and ethers on group 13), ωB97M-V is off by a mean of 13 kJ/mol (12%), and misses the marks that were set beforehand.", "check_of_the_search": "Of 139 random reactions that were searched again, with 2.5 times the effort and other random starts, 0 of 263 species and 2 of 32 saddles came out over 4 kJ/mol lower. The largest fall in a barrier was 41 kJ/mol (13%). The reaction enthalpies moved by a mean of 0.1 kJ/mol (0.04%). That leaves out 1 whose repeat hadn't ended.", "products_less_reactants": {"enthalpy_at_298_K_kJ_per_mol": {"ωB97M-V": 115.1, "PBE0-D3(BJ)": 120.4, "r²SCAN-D4": 127.1, "ωB97M(2)": 122.6, "CCSD(T)": 121.2}, "agreement": "The 5 values agree on its sign. They span 12 kJ/mol, or 10% of ωB97M-V's.", "its_parts_kJ_per_mol": {"ωB97M-V electronic energy": 127.3, "spin–orbit shift": 0.0, "PBE0-D3(BJ) zero-point energy": -15.8, "heating to 298 K": 3.7}, "PBE0-D3(BJ)_entropy_at_298_K_J_per_mol_K": 151, "ωB97M-V_Gibbs_energy_at_1_bar_kJ_per_mol": {"298 K": 70, "500 K": 40, "700 K": 11}, "D3(BJ)_dispersion's_part_of_PBE0's_value_kJ_per_mol": 13.5}, "the_broken_bond_in_PBE0-D3(BJ)": {"ligand": "NMe3", "distances_Å": {"Ge–N": 2.159}, "bond_order": 0.51, "relaxed_force_constant_N_per_m": 100, "ligand's_intrinsic_charge_e": 0.31, "ligand's_Bader_charge_e": 0.12, "electronic_energy_to_part_the_unrelaxed_fragments_kJ_per_mol": 136, "their_relaxation_afterwards_kJ_per_mol": {"the rest": 0, "the ligand": -4}}, "ceilings_on_the_rate": {"method": "A rough ceiling, as no path was searched: the equilibrium constant, times the rate at which the two products would rejoin if every collision of hard spheres 5 Å across did so, and at most kT/h. A barrier to rejoining, a change of spin or the need to line up makes the real rate lower, perhaps by powers of ten. It's the forward rate alone, in the high-pressure limit, so a small molecule at a reactor's pressure can be far slower, and a surface far faster. The rates aren't checked against measurements, and an error of 10 kJ/mol changes one 8-fold at 300 °C. The methods share their entropies, whose error can be tenfold too, and isn't in the spread.", "200 °C": {"log10_of_the_rate_per_s": {"ωB97M-V": 5.0, "PBE0-D3(BJ)": 4.4, "r²SCAN-D4": 3.7, "ωB97M(2)": 4.1, "CCSD(T)": 4.3}, "spread_across_methods_in_powers_of_ten": 1.3, "in_ωB97M-V": {"set_by": "the products' parting", "ΔH_kJ_per_mol": 114, "log10_of_the_prefactor_of_exp(−ΔH/RT)_per_s": 17.5}}, "300 °C": {"log10_of_the_rate_per_s": {"ωB97M-V": 7.1, "PBE0-D3(BJ)": 6.6, "r²SCAN-D4": 6.0, "ωB97M(2)": 6.4, "CCSD(T)": 6.6}, "spread_across_methods_in_powers_of_ten": 1.1, "in_ωB97M-V": {"set_by": "the products' parting", "ΔH_kJ_per_mol": 113, "log10_of_the_prefactor_of_exp(−ΔH/RT)_per_s": 17.4}}, "400 °C": {"log10_of_the_rate_per_s": {"ωB97M-V": 8.6, "PBE0-D3(BJ)": 8.2, "r²SCAN-D4": 7.7, "ωB97M(2)": 8.0, "CCSD(T)": 8.1}, "spread_across_methods_in_powers_of_ten": 0.9, "in_ωB97M-V": {"set_by": "the products' parting", "ΔH_kJ_per_mol": 111, "log10_of_the_prefactor_of_exp(−ΔH/RT)_per_s": 17.2}}}, "species": [{"species": "GeH2(NMe3)", "name": "dihydrido(trimethylamine)germanium", "formula": "C3H11GeN", "spin": "singlet", "starts_relaxed": {"by the learned potential": 40, "by DFT, until clearly higher": 1}, "in_PBE0-D3(BJ)": {"bonds_to_the_centre": [{"ligand": "H", "count": 2, "distances_Å": {"Ge–H": 1.595}, "bond_order": 0.96, "relaxed_force_constant_N_per_m": 200, "ligand's_intrinsic_charge_e": -0.14}, {"ligand": "NMe3", "count": 1, "distances_Å": {"Ge–N": 2.159}, "bond_order": 0.51, "relaxed_force_constant_N_per_m": 100, "ligand's_intrinsic_charge_e": 0.31}], "angles_degrees": {"H–Ge–H": [92], "H–Ge–N": [88]}, "centre's_charge_e": {"intrinsic": -0.03, "Bader": 0.74}, "dipole_moment_D": 4.64, "highest_filled_level_eV": -5.5, "orbital_gap_eV": 5.05, "zero_point_energy_kJ_per_mol": 360.3, "entropy_at_298_K_J_per_mol_K": 357, "strongest_harmonic_infrared_bands_[cm⁻¹,km/mol]": [[690, 75], [898, 58], [1846, 333], [1856, 385], [3031, 101]], "atoms_Å": "Ge 0.000 0.000 0.000; H 0.230 -1.319 -0.867; H -1.525 -0.370 0.283; C 0.145 -0.348 2.917; N 0.526 -1.148 1.751; C 1.977 -1.334 1.719; C -0.147 -2.448 1.793; H 0.437 -0.853 3.844; H -0.934 -0.198 2.910; H 0.634 0.624 2.863; H 2.243 -1.908 0.832; H 2.464 -0.361 1.666; H 2.319 -1.866 2.614; H -1.224 -2.292 1.788; H 0.124 -3.018 0.907; H 0.144 -3.001 2.695"}}, {"species": "GeH2", "name": "germylene", "formula": "H2Ge", "spin": "singlet", "spins_tried": ["singlet", "triplet"], "starts_relaxed": {"by the learned potential": 18, "by DFT, until clearly higher": 6}, "in_PBE0-D3(BJ)": {"bonds_to_the_centre": [{"ligand": "H", "count": 2, "distances_Å": {"Ge–H": 1.589}, "bond_order": 0.99, "relaxed_force_constant_N_per_m": 214, "ligand's_intrinsic_charge_e": -0.1}], "angles_degrees": {"H–Ge–H": [91]}, "centre's_charge_e": {"intrinsic": 0.2, "Bader": 0.81}, "dipole_moment_D": 0.24, "highest_filled_level_eV": -6.96, "orbital_gap_eV": 3.93, "zero_point_energy_kJ_per_mol": 28.4, "entropy_at_298_K_J_per_mol_K": 220, "strongest_harmonic_infrared_bands_[cm⁻¹,km/mol]": [[932, 56], [1906, 318], [1917, 357]], "atoms_Å": "Ge 0.000 0.000 0.000; H 1.074 0.072 -1.170; H 0.936 -0.985 0.825"}}, {"species": "NMe3", "name": "trimethylamine", "formula": "C3H9N", "smiles": "CN(C)C", "spin": "singlet"}], "run_times": ["search over shapes, conformers and spins, with the learned potential OrbMol-v2, 3 runs (3 to 16 atoms): 16 to 69 s each on 4 vCPUs (AMD EPYC).", "PBE0-D3(BJ) relaxations and vibrations, in the DFT code (16 atoms): 121 s on 8 vCPUs (AMD EPYC).", "single points in four functionals, with PBE0's charges and bond orders, in the DFT code (16 atoms): 78 s on 8 vCPUs (AMD EPYC).", "PBE0-D3(BJ) relaxations and vibrations, in the DFT code, 2 runs (3 to 13 atoms): 19 to 26 s each on 4 vCPUs (AMD EPYC).", "single points in four functionals, with PBE0's charges and bond orders, in the DFT code, 2 runs (3 to 13 atoms): 13 to 40 s each on 4 vCPUs (AMD EPYC).", "CCSD(T) in a triple-zeta basis, and MP2 in a quadruple-zeta one, in the DFT code (16 atoms): 91 s on 16 vCPUs (AMD EPYC).", "CCSD(T) in a triple-zeta basis, and MP2 in a quadruple-zeta one, in the DFT code (3 atoms): 5 s on 4 vCPUs (AMD EPYC).", "CCSD(T) in a triple-zeta basis, and MP2 in a quadruple-zeta one, in the DFT code (13 atoms): 22 s on 8 vCPUs (AMD EPYC).", "PBE0-D3(BJ) single points of the two unrelaxed fragments, in the DFT code (3 atoms): 8 s on 4 vCPUs (AMD EPYC)."]}